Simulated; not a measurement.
{"film": "amorphous InGaZnO₄", "defect": "an oxygen vacancy", "series": "Oxygen vacancies in amorphous InGaZnO₄, from site to site", "method": "Plane-wave PAW DFT in our DFT code, at the one k-point (¼, ¼, ¼) and at the film's own fixed lattice. r²SCAN found the structures, with the middle of a smooth cutoff at 330 eV in the searches and then at 540 eV. HSE06, DD-PBE0 and HISS are single points at those structures, at 510 eV. DD-PBE0 has 1/ε∞ = 0.276 of exact exchange, by the film's calculated ε∞, and HISS is a double range-separated hybrid. An even number of electrons was relaxed without spin, and then tested for a lower magnetic state in r²SCAN, but in the hybrids only at saddles with a narrow gap. \"HSE06, relaxed\" is no single point, but has each structure converged again in HSE06. At each charge DFT relaxed starting structures about the site, and for a full shell that stayed there a learned potential proposed more. The lowest form at the site was taken, which needn't be the lowest in the cell. Where hops were searched, it then settled, step by step, into any lower minimum that it reaches with its electrons kept, either over less than 0.2 eV or, if that minimum is no hop away, by a way no higher than its lowest hop. Values are for the settled form unless they say otherwise. A vacancy lies at that O site of the perfect film which is left over when all O are matched to those by the least movement, so it can move while trapped electrons stay on some of the same metals. An ionised one often settles at another site, and its main level then includes that move. Annealing, which wasn't done, would let an ionised one find lower sites and the glass close up further about it, and so raise its levels. A formation energy has the Fermi level at the conduction edge, counts O from ½O₂ and H from ½H₂ at rest, and has Kumagai and Oba's correction for a charge's images. A level (q/q′) is the Fermi level at which those charges tie. Levels are counted from the same method's conduction edge in the perfect cell, with its atoms at rest, so a negative one is in the gap and a positive one in the band. That edge is at Γ, from a 2×2×2 mesh. Electrons that spread over more than a quarter of the atoms are the band's, and give no value. Atoms' shares and charges, lengths and harmonic wavenumbers are r²SCAN's. A free energy adds the ideal gas and three modes for each atom that comes or goes, and no other change in the film's vibrations or edges. To see whether the glass itself had relaxed, each full shell's form was undone, with any missing O put back in the best of up to 25 holes. A form one hop away wasn't, and may include such a gain. It's the end of one of the lowest few hops, and others may end lower. In, Ga and Zn count as bonded to O within 2.65, 2.35 and 2.5 Å, and to H within 2.45, 2.2 and 2.25. A bond to O is broken or made if it passes that by 0.15 Å on both sides. Coordinates are in Å from the O, the vacant site, the H or the middle of two H.", "film's_making": "The film is modelled by 8 cubic, periodic and stoichiometric cells of 168 atoms, with no surface and no hydrogen of their own. A learned potential cooled each from a melt, at 10 K/ps from 1,900 to 700 K, at no pressure. r²SCAN relaxed the cells to zero pressure, though a cube keeps a shear stress of about 1 GPa, and aged them: it put a vacancy (neutral, and +2) or a proton at each O, or a hydride beside each metal atom, relaxed, undid that and relaxed again, and kept any form that was over 0.04 eV lower with no O–O or metal–metal bond. A wider search can still find lower ones. A sputtered or ALD film isn't made so, and its structure may differ.", "known_errors": "At 34 sites r²SCAN's search was repeated with twice the effort and another seed. Of their 60 forms, 49 kept their energy within 0.05 eV. Seven came out lower, by up to 0.4 eV (about 30% of r²SCAN's gap), and four higher, by up to 0.75. Forms in five compositions were relaxed again in cells eight times as large, in r²SCAN at the lower cutoff and with no new search. Some bare vacancies then gave their electrons to the band, and fell by 0.4 to 1.5 eV (30% of r²SCAN's gap or more), so the small cell can hold forms that a film wouldn't. They were all three neutral ones whose filled level lay within 0.3 eV of the conduction edge, three of 13 from there to 0.7, and seven of nine at +1 within 0.6, but none of 13 deeper forms. With electrons kept at the defect, 39 levels moved by 0.05 eV (root mean square; 4% of that gap), and 81 formation energies by 0.06, but 20 others, in which more than five atoms move over 0.5 Å, by 0.18 (15%). At the same structures, 16 r²SCAN levels differed in VASP by 0.04 eV, and 40 formation energies by 0.07 (root mean squares; 3 and 5% of the gap). From each method's conduction edge, 29 levels lay on average 0.57 eV higher in r²SCAN than in the RPA with G₀W₀'s edge, and 0.40 higher in HSE06 (19 and 14% of G₀W₀'s gap). DD-PBE0's and HISS's differed from the RPA's by 2 and 5% of it (root mean squares), though their gaps are 17% wider. Where the ionised vacancy barely stays at its site, how far it settles depends on the search. ", "lab_check": "We found no measured thermodynamic level or formation energy of this defect in an amorphous film, so those and their trends with composition are unchecked. In crystalline ZnO, each method makes the vacancy deep, with no stable +1 charge, as is observed. Its filled level's depth there was 32% (1.0 eV) less than its absorption peak's energy in HSE06, which misses our bar of 0.8 eV, and 9 to 11% less in DD-PBE0 and HISS. With no bar set, 53 neutral vacancies' filled levels in amorphous InGaZnO₄ were compared with the mean optical depths of states in two sorts of transistor, which were put down to vacancies only by comparison with DFT. On average HSE06's were 17 and 31% too shallow, DD-PBE0's 36 and 13% too deep, and HISS's within 15%. HSE06's gap of amorphous InGaZnO₄ is 21% under measured ones, and DD-PBE0's and HISS's are 8 to 9% over.", "cell": {"atoms": "In24 Ga24 Zn24 O96", "side_Å": 12.92, "film's_density_g/cm³": 5.84}, "site": "cell 8, site 121 (GaZn2), an O that was chosen at random, apart from its cell's others", "that_O_in_the_perfect_film": {"its_metals_(and_how_many_O_each_has)": "Ga at 1.80 Å (4 O), Zn at 1.92 Å (4 O), Zn at 1.98 Å (5 O)", "Bader_charge_e": -1.31, "electron's_potential_energy_over_the_mean_at_O_eV": 0.68, "atoms_within_3.5_Å_xyz": "O 0.00 0.00 0.00; Ga 1.59 0.01 0.84; Zn -1.47 1.16 0.44; Zn -0.83 -0.95 -1.52; O -2.26 0.78 -1.31; O 2.79 0.24 -0.56; O 1.52 1.53 1.95; O -1.62 -2.41 -0.43; O 0.96 -1.68 -2.44; Ga 2.25 -0.48 -2.22; O 2.23 -1.42 1.82; O -3.09 -0.03 1.07; O -1.55 1.89 2.27; Ga -2.92 -1.81 0.66"}, "cell's_gap_eV": {"r²SCAN": 1.45, "HSE06": 2.57, "DD-PBE0": 3.51, "HISS": 3.45, "HSE06, relaxed": 2.63}, "calculated_static_permittivity_in_the_correction": 13.1, "charges": [{"charge": "+2", "starting_structures": "26, of which 1 went to another place or bonding", "film's_change": {"furthest_move": "Zn by 1.21 Å", "move_over_0.5_Å": "2 Zn, 4 Ga, 5 O and 2 In", "bonds_broken": "3 In–O, 4 Ga–O and 1 Zn–O", "bonds_made": "2 In–O, 5 Ga–O and 3 Zn–O"}, "atoms_within_3.5_Å_xyz": "Zn -1.14 -0.67 -1.71; O 2.35 0.33 -0.67; Ga 2.25 0.03 1.12; O -2.13 1.00 -1.17; O -1.62 -2.15 -0.45; O 1.45 1.60 1.84; O 0.54 -1.38 -2.45; O 1.90 -1.65 1.63; Zn -2.12 2.18 0.48; Ga 2.06 -0.52 -2.31; O -3.21 0.11 1.05; Ga -2.94 -1.65 0.69; O -1.54 1.97 2.38; Zn 0.13 1.23 3.27", "formation_energy_eV": {"r²SCAN": 2.53, "HSE06": 2.73, "DD-PBE0": 3.57, "HISS": 3.72, "HSE06, relaxed": 2.79}, "of_which_the_images'_correction_in_r²SCAN_eV": 0.47}, {"charge": "+1", "starting_structures": "4, of which 3 gave electrons to the conduction band", "trapped_electrons": {"of_the_highest_filled_level": "Ga with 3 O has 34% (and gains 0.52 e), Zn with 4 O has 5% (and gains 0.05 e)", "closest_of_those_metals": "Ga–Zn at 3.63 Å, against 3.29 in the perfect film"}, "film's_change": {"furthest_move": "Zn by 0.55 Å", "move_over_0.5_Å": "1 Zn", "bonds_made": "1 Zn–O"}, "trapped_electrons'_Kohn–Sham_level_eV": {"r²SCAN": -0.38, "HSE06": -0.82, "DD-PBE0": -1.65, "HISS": -1.31, "HSE06, relaxed": -0.88}, "formation_energy_eV": {"r²SCAN": 3.78, "HSE06": 3.91, "DD-PBE0": 4.38, "HISS": 4.71, "HSE06, relaxed": 3.94}, "of_which_the_images'_correction_in_r²SCAN_eV": 0.13}, {"charge": "0", "starting_structures": "34, of which 6 gave electrons to the conduction band", "trapped_electrons": {"of_the_highest_filled_level": "Ga with 3 O has 22% (and gains 0.71 e), Zn with 3 O has 21% (and gains 0.45 e)", "closest_of_those_metals": "Ga–Zn at 2.50 Å, against 3.29 in the perfect film"}, "film's_change": {"furthest_move": "Zn by 0.54 Å", "move_over_0.5_Å": "1 Zn", "bonds_made": "1 In–O"}, "atoms_within_3.5_Å_xyz": "Ga 1.23 0.07 0.80; Zn -1.18 0.70 0.56; Zn -1.01 -0.98 -1.69; O 2.41 0.32 -0.65; O -2.08 0.68 -1.25; O -1.58 -2.37 -0.41; O 1.50 1.68 1.87; O 0.75 -1.56 -2.48; O 2.15 -1.31 1.74; O -2.98 -0.10 1.08; Ga 2.13 -0.47 -2.32; O -1.53 1.86 2.24", "trapped_electrons'_Kohn–Sham_level_eV": {"r²SCAN": -0.84, "HSE06": -1.46, "DD-PBE0": -2.32, "HISS": -2.01, "HSE06, relaxed": -1.45}, "formation_energy_eV": {"r²SCAN": 3.44, "HSE06": 3.36, "DD-PBE0": 3.43, "HISS": 3.84, "HSE06, relaxed": 3.36}}], "level_(+2/0)_from_the_conduction_edge_eV": {"r²SCAN": 0.46, "HSE06": 0.32, "DD-PBE0": -0.07, "HISS": 0.06, "HSE06, relaxed": 0.29}, "stable_charge_at_the_conduction_edge,_before_any_hop": {"r²SCAN": "+2", "HSE06": "+2", "DD-PBE0": "0", "HISS": "+2", "HSE06, relaxed": "+2"}, "those_methods_agree_on_it": false, "levels_with_every_charge_at_the_chosen_site_eV": {"(+2/+1)": {"r²SCAN": 1.25, "HSE06": 1.18, "DD-PBE0": 0.81, "HISS": 0.99, "HSE06, relaxed": 1.15}, "(+1/0)": {"r²SCAN": -0.33, "HSE06": -0.55, "DD-PBE0": -0.95, "HISS": -0.86, "HSE06, relaxed": -0.58}}, "correlation_energy_U_there,_the_second_electron's_level_less_the_first's_eV": {"r²SCAN": -1.58, "HSE06": -1.73, "DD-PBE0": -1.76, "HISS": -1.85, "HSE06, relaxed": -1.73}, "notes": ["At charge +2, it settled further once its search was pooled with another in this cell.", "At charge +2, the film doesn't go back once the defect is undone, but in r²SCAN stays 0.16 eV over where it began.", "At charge +1, in r²SCAN, the highest filled level lies over the conduction edge or within 0.6 eV of it, so in a larger cell the band may take its electrons."], "note_on_the_runs": "A run of rough relaxations has up to four, with the time of all and the steps of the longest.", "run_times": ["rough r²SCAN relaxations of a search, in our DFT code, 28 runs (167 to 168 atoms): 45 to 582 s each on 8 vCPUs (AMD EPYC).", "relaxations with a learned potential, and not DFT, 2 runs (167 atoms): 6 to 7 s each on one shared H100.", "rough r²SCAN relaxations of a search, in our DFT code, 8 runs (167 to 168 atoms): 154 to 2,398 s each on 4 vCPUs (AMD EPYC, AMD EPYC 9755, Intel Xeon).", "r²SCAN relaxation and single point, in our DFT code, 4 runs (167 to 168 atoms): 233 to 425 s each on 8 vCPUs (AMD EPYC, AMD EPYC 9755).", "single points in HSE06, DD-PBE0, HISS, with the search for lower states, in our DFT code (167 atoms): 38 s on one H100.", "HSE06 relaxation and single point, in our DFT code (167 atoms): 22 s on one H100.", "single points in HSE06, DD-PBE0, HISS, with the search for lower states, in our DFT code, 3 runs (167 to 168 atoms): 50 to 162 s each on one H200.", "HSE06 relaxation and single point, in our DFT code, 3 runs (167 to 168 atoms): 23 to 52 s each on one H200.", "the molecule O₂ in each method, in our DFT code (2 atoms): 231 s on 8 vCPUs (AMD EPYC).", "r²SCAN force constants by finite differences, in our DFT code (168 atoms): 245 s on 8 vCPUs (AMD EPYC).", "r²SCAN relaxation and single point, in our DFT code (168 atoms): 18 s on one H100.", "single points in r²SCAN, HSE06, DD-PBE0, HISS, with the search for lower states, in our DFT code (168 atoms): 133 s on one H100.", "single points in HSE06, with the search for lower states, in our DFT code (168 atoms): 36 s on one H200."]}